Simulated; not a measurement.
{"formula": "LiBaAgGeS4", "space_group": "I-4", "property": "Bader charges", "method": {"name": "r²SCAN, with Bader's analysis of the density", "program": "our DFT code", "known_error": "In our tests on over 100 crystals, our DFT code's and VASP's mean charges of an element differed by 0.01 e in the median, and by about 0.3 e at most, in perchlorates, where our DFT code's match a calculation with all the electrons."}, "notes": ["A Bader charge is not an oxidation state: in a salt it's usually smaller, and in an alloy it also counts how the atoms share the space.", "Our own script averages the atoms' charges, and gives any maximum of the density on a bond between two like atoms of a non-metal or metalloid to those atoms.", "The remaining notes are on the crystal's structure and ground state.", "r²SCAN puts Cu's and Ag's filled d levels too high, so such a compound's gap is typically 0.6 to 1.1 eV too narrow, and can close."], "structure": {"cell": {"a": 6.73, "c": 8.157}, "sites": [["Li", "2a", 0, 0, 0], ["Ag", "2b", 0, 0, 0.5], ["Ba", "2c", 0, 0.5, 0.25], ["Ge", "2d", 0, 0.5, 0.75], ["S", "8g", 0.1832, 0.3025, 0.9068]], "relaxed_in": "r²SCAN", "starting_structure": "a calculated one from the Open Quantum Materials Database"}, "values": {"mean_charges_e": {"Li": 0.89, "Ag": 0.4, "Ba": 1.52, "Ge": 1.45, "S": -1.07}, "mean_basin_volumes_Å3": {"Li": 4.0, "Ag": 22.7, "Ba": 26.3, "Ge": 12.4, "S": 29.9}}, "ground_state": {"method": "r²SCAN", "program": "our DFT code", "energy_above_hull_meV_per_atom": 0, "magnetic_order": "none"}, "run_times": {"this_property": ["Our DFT code, r²SCAN single point with Bader charges (8 atoms, 192 k-points): 8 s on 4 vCPUs (AMD EPYC)."]}}